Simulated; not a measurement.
{"formula": "BiScS2", "space_group": "P1", "property": "Bader charges", "method": {"name": "r²SCAN+rVV10, with Bader's analysis of the density", "program": "our DFT code", "known_error": "In our tests on over 100 crystals, our DFT code's and VASP's mean charges of an element differed by 0.01 e in the median, and by about 0.3 e at most, in perchlorates, where our DFT code's match a calculation with all the electrons."}, "notes": ["Sites are numbered by element in the order of the structure's list, and are given only where an element's atoms differ by 0.05 e or more.", "A Bader charge is not an oxidation state: in a salt it's usually smaller, and in an alloy it also counts how the atoms share the space.", "Our own script averages the atoms' charges, and gives any maximum of the density on a bond between two like atoms of a non-metal or metalloid to those atoms.", "The values leave out spin–orbit coupling.", "The remaining notes are on the crystal's structure and ground state.", "Without spin–orbit coupling, the gap in r²SCAN+rVV10 of a compound of Pb, Bi or Po can be far wider than the real one, as it is in PbTe and Bi₂Te₃.", "With spin–orbit coupling a gap in r²SCAN+rVV10 is usually too narrow, so it needn't be nearer the real one than the gap without."], "values": {"mean_charges_e": {"Bi": 0.53, "Sc": 1.88, "S": -1.2}, "charges_of_unlike_sites_e": {"S1": -1.18, "S2": -1.23, "S3": -1.17, "S4": -1.23}, "mean_basin_volumes_Å3": {"Bi": 33.1, "Sc": 10.1, "S": 28.6}}, "structure": {"cell": {"a": 3.888, "b": 6.368, "c": 8.165, "alpha": 93.1, "beta": 96.23, "gamma": 90.58}, "sites": [["Bi", "1a", 0, 0, 0], ["Bi", "1a", 0.4846, 0.6393, 0.0018], ["Sc", "1a", 0.1082, 0.4348, 0.4988], ["Sc", "1a", 0.6086, 0.9429, 0.505], ["S", "1a", 0.0673, 0.082, 0.3263], ["S", "1a", 0.1505, 0.7876, 0.6719], ["S", "1a", 0.5751, 0.594, 0.3259], ["S", "1a", 0.6464, 0.2917, 0.6642]], "relaxed_in": "r²SCAN+rVV10", "starting_structure": "a calculated one from the Alexandria database"}, "ground_state": {"method": "r²SCAN+rVV10", "program": "our DFT code", "energy_above_hull_meV_per_atom": 54, "magnetic_order": "none"}, "run_times": {"this_property": ["Our DFT code, r²SCAN+rVV10 single point with Bader charges (8 atoms, 192 k-points): 14 s on 16 vCPUs (AMD EPYC)."]}}